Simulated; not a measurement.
{"formula": "Ba3U2NpO9", "space_group": "C2/m", "property": "refractive index and optical absorption", "method": {"name": "r²SCAN+U by independent particles, moved to HSE06's gap, without excitons, local fields, phonons or spin–orbit coupling", "program": "dft", "known_error": "We have no test on magnets, and in our tests on 54 other crystals with direct gaps over 1.2 eV, it missed the refractive index measured below the gap by 3% on average."}, "notes": ["Spin–orbit coupling, which is left out, splits a partly filled f shell, and may change the gap and this spectrum markedly.", "The onsets share the error of HSE06's gap. We have no test on such magnets, and in our tests on four magnetic dioxides of actinides HSE06 missed the measured gap by 0.3 eV on average.", "The remaining notes are on the crystal's structure and ground state.", "A partly filled 5f shell has several states in r²SCAN, and a calculation can end in one that is up to 0.1 eV per atom above the lowest, with another gap and another ranking of the magnetic orders. An order of the 5f electrons can distort a crystal far more here than it really does: in our tests it strained a cubic one by 3.5%.", "The ground state's moments on uranium and neptunium are the spins alone, without the orbital moments that spin–orbit coupling brings. The real moments on uranium and neptunium, and their order, may be quite different, or they may vanish.", "An order of f orbitals can distort a crystal far more here than it really does.", "r²SCAN puts the filled 5f levels of neptunium too high and the empty ones too low, so the real gap may be much wider than r²SCAN's, as it was by 1.5 to 2 eV in our tests of three dioxides.", "r²SCAN+U can choose the wrong magnetic order, or give one to a crystal that really has none."], "structure": {"cell": {"a": 10.789, "b": 6.259, "c": 7.745, "beta": 90.51}, "sites": [["Ba", "2a", 0, 0, 0], ["Ba", "4i", 0.3357, 0, 0.3173], ["U", "4i", 0.3377, 0, 0.8258], ["Np", "2c", 0, 0, 0.5], ["O", "2b", 0, 0.5, 0], ["O", "4e", 0.25, 0.25, 0], ["O", "4i", 0.1956, 0, 0.6135], ["O", "8j", 0.0504, 0.2481, 0.3091]], "relaxed_in": "r²SCAN+U (U = 1 eV on uranium)", "starting_structure": "a calculated one from the Alexandria database"}, "values": {"refractive_index_at_long_wavelengths": 2.09, "electronic_permittivity": 4.35, "refractive_index_at_589_nm": 2.19, "refractive_index_at_589_nm_by_polarisation": {"at 44° from a": 2.13, "at 43° from c": 2.22, "along b": 2.23}, "birefringence_at_long_wavelengths": 0.035, "birefringence_at_589_nm": 0.1, "abbe_number": null, "onset_of_direct_absorption_at_1_per_μm_eV": 2.34, "onset_above_band_gap_eV": 0.18, "onset_of_direct_absorption_at_10_per_μm_eV": 3.66, "direct_absorption_at_589_nm_per_μm": 0, "efficiency_of_an_ideal_solar_cell_0.5_μm_thick_by_direct_absorption_percent": 13.8}, "ground_state": {"method": "r²SCAN+U", "program": "dft", "energy_above_hull_meV_per_atom": 33, "magnetic_order": "antiferromagnetic"}, "notes_on_the_results": {"notes": ["Every transition is moved up by 1.08 eV, which makes the least direct gap 2.19 eV, as in HSE06. The band gap in HSE06 is 2.16 eV, and without phonons nothing is absorbed between the two.", "The transition across r²SCAN+U's least direct gap is forbidden or nearly so: its Kane energy 2|p|²/m is under 0.01 eV. No transition at that point up to 3.0 eV higher has a mean Kane energy of 1 eV.", "Some polarisation reaches 1 per μm at 2.29 eV, and at 2.87 eV all of them do, a spread of 0.58 eV. The first polarisation lies at 42° from a and the last at 32° from a, 74° apart.", "Up to 9 eV, the mean ε₂, smoothed by 0.1 eV, has peaks of 0.98 at 3.0 eV, 1.3 at 3.8 eV and 6.9 at 8.6 eV.", "The mean index rises by 0.1478 from 656 to 486 nm, for an Abbe number of 8.1, which doesn't count, since the crystal absorbs at or near those wavelengths.", "Sunlight (AM1.5G) offers 11.4 mA/cm² above the band gap of 2.16 eV, of which a film 500 nm thick on a mirror, with no reflection at its front, absorbs 8.1. With only the radiative loss of a perfect absorber with that gap, a film's efficiency would be 13.8%.", "In a magnet one shift for all transitions is crude, and those within an ion's own shell, which colour many such crystals, are missing. With uranium and Np, spin–orbit coupling could lower the edge by anything from almost nothing to about 1.2 eV, and no value from this spectrum is corrected for that. If p, d or f levels of uranium and Np form a band edge, spin–orbit coupling mixes them, which can brighten a weak or forbidden transition, though not one that parity forbids, and can shrink the spread between polarisations. r²SCAN+U misplaces the f levels of uranium and Np, so the transitions from or to them are unreliable.", "The remaining notes are on the crystal's structure and ground state.", "The crystal's relaxation began in space group P-3m1 with 15 atoms in the primitive cell, and didn't keep that symmetry."]}, "run_times": {"this_property": ["HSE06 single point with band energies, 2 runs (30 atoms, 24 k-points, bands at 4 k-points, spin-polarised): 16 to 24 min each on 32 vCPUs (Intel Xeon).", "PBEsol+U single point, 2 runs (30 atoms, 9 k-points, spin-polarised): 1.7 to 7.2 min each on 4 vCPUs (Intel Xeon).", "PBEsol+U search for the lowest filling of the orbitals (30 atoms, 9 k-points, spin-polarised, light settings): 6.2 min on 4 vCPUs (Intel Xeon).", "r²SCAN+U single point with independent-particle optics, 2 runs (30 atoms, 72 k-points, spin-polarised): 4.8 min (1 k-point for the optics, 143 empty bands) and 33 min (207 empty bands, k·p interpolation between the k-points) on 16 vCPUs.", "Together these used 33 vCPU-hours."]}}